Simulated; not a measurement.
{"formula": "InGa2Sn2", "space_group": "P4/mbm", "property": "Bader charges", "method": {"name": "r²SCAN, with Bader's analysis of the density", "program": "our DFT code", "known_error": "In our tests on over 100 crystals, our DFT code's and VASP's mean charges of an element differed by 0.01 e in the median, and by about 0.3 e at most, in perchlorates, where our DFT code's match a calculation with all the electrons."}, "notes": ["A Bader charge is not an oxidation state: in a salt it's usually smaller, and in an alloy it also counts how the atoms share the space.", "Our own script averages the atoms' charges, and gives any maximum of the density on a bond between two like atoms of a non-metal or metalloid to those atoms.", "Electrons between the atoms, as in an electride, count as an atom's unless the density has a maximum there.", "The values leave out spin–orbit coupling.", "The remaining notes are on the crystal's structure and ground state.", "r²SCAN puts grey tin, the reference for Sn, about 0.1 eV per atom too far below white tin, the metal (against the real difference in Mehl et al., arXiv:2010.07168). So a metal's formation energy can be about 0.1 eV too high for each Sn atom, as our fit to measured intermetallics also finds, with a wide scatter. That changes its energy above the hull only where elemental Sn is a competing phase."], "structure": {"cell": {"a": 8.521, "c": 3.309}, "sites": [["In", "2a", 0, 0, 0], ["Ga", "4h", 0.1395, 0.6395, 0.5], ["Sn", "4g", 0.3449, 0.8449, 0]], "relaxed_in": "r²SCAN", "starting_structure": "a calculated one from the Alexandria database"}, "values": {"mean_charges_e": {"In": 0.16, "Ga": 0.0, "Sn": -0.08}, "mean_basin_volumes_Å3": {"In": 27.3, "Ga": 20.4, "Sn": 26.0}}, "ground_state": {"method": "r²SCAN", "program": "our DFT code", "energy_above_hull_meV_per_atom": 169, "magnetic_order": "none"}, "run_times": {"this_property": ["Our DFT code, r²SCAN single point with Bader charges (10 atoms, 400 k-points): 26 s on 4 vCPUs (AMD EPYC)."]}}